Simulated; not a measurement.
{"formula": "TlY2PuO8", "space_group": "Cmmm", "property": "band gap", "method": {"name": "HSE06, without phonons or spin–orbit coupling", "program": "dft", "known_error": "We have no test on such magnets, and in our tests on four magnetic dioxides of actinides HSE06 missed the measured gap by 0.3 eV on average."}, "notes": ["Whether the gap is direct is judged in the zone of the magnetic cell, which is twice as large as the crystal's primitive cell and folds its bands.", "Spin–orbit coupling, which is left out, splits a partly filled f shell, and may change this gap markedly.", "The remaining notes are on the crystal's structure and ground state.", "A partly filled 5f shell has several states in r²SCAN, and a calculation can end in one that is up to 0.1 eV per atom above the lowest, with another gap and another ranking of the magnetic orders.", "r²SCAN puts the filled 5f levels of plutonium too high and the empty ones too low, so the real gap may be much wider than r²SCAN's, as it was by 1.5 to 2 eV in our tests of three dioxides.", "r²SCAN can choose the wrong magnetic order, or give one to a crystal that really has none."], "caution": "The crystal's structure or ground state is in some doubt; see the notes after the results.", "structure": {"cell": {"a": 6.811, "b": 7.201, "c": 7.143}, "sites": [["Tl", "2a", 0, 0, 0], ["Y", "4l", 0, 0.5, 0.2491], ["Pu", "2d", 0, 0, 0.5], ["O", "4g", 0.2983, 0, 0], ["O", "4h", 0.2933, 0, 0.5], ["O", "8n", 0, 0.1878, 0.293]], "relaxed_in": "r²SCAN", "starting_structure": "a calculated one from the Alexandria database"}, "values": {"band_gap_eV": 2.87, "gap_type": "direct", "least_direct_gap_eV": 2.87, "band_gap_with_spin_orbit_eV": null}, "ground_state": {"method": "r²SCAN", "program": "dft", "energy_above_hull_meV_per_atom": 91, "band_gap_eV": 1.8, "band_gap_with_spin_orbit_eV": 1.34, "magnetic_order": "antiferromagnetic"}, "notes_on_the_results": {"notes": ["HSE06 with spin–orbit coupling isn't set up here for magnets. The change that the coupling makes in r²SCAN would leave a gap of 2.41 eV, but what it does to this partly filled shell there needn't hold in HSE06.", "The remaining notes are on the crystal's structure and ground state.", "The ground state's moments on plutonium are the spins alone, without the orbital moments that spin–orbit coupling brings. The real moments on plutonium, and their order, may be quite different, or they may vanish."]}, "run_times": {"this_property": ["HSE06 single point with band energies, 2 runs (24 atoms, 24 k-points, bands at 4 k-points, spin-polarised): 8.3 to 8.5 min each on 16 vCPUs (Intel Xeon).", "PBEsol+U single point, 2 runs (24 atoms, 9 k-points, spin-polarised): 25 to 40 s each on 4 vCPUs (Intel Xeon).", "PBEsol+U search for the lowest filling of the orbitals (24 atoms, 9 k-points, spin-polarised, light settings): 2.3 min on 4 vCPUs (Intel Xeon).", "Together these used 4.7 vCPU-hours."]}}